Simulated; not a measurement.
{"material": "amorphous SiO₂/largely crystalline HfO₂ with an oxide layer of 50% Ca and 50% Mg", "family": "dipole layers between amorphous silica and largely crystalline hafnia", "design": {"dopant": "Mg", "codopant": "Ca", "share": 50}, "added_cations_1e14_per_cm2": {"Ca": 3.63, "Mg": 3.63}, "method": "Learned potentials made this structure. NEP89 quenched the two films, and PET-MAD relaxed them, and then, with every mass set to 25 u, melted the middle of the stack at 5000 K, held it at 3200 K for 4.5 ps, cooled it to 1400 K in 9 ps and then to 100 K, and relaxed it. r²SCAN at 500 eV (PAW, Γ point, dipole correction) then relaxed it for up to 12 steps, towards 0.12 eV/Å. Atoms tagged 0 stayed where the potentials put them, and those tagged 2 moved as one body. The undoped stacks' and crystalline oxides' values were calculated beforehand in the DFT code, with the same PAW files. A threshold shift is the vacuum step of a blank, which is the same stack with a layer of HfO₂, less this stack's.", "check_against_measurements": "This method missed its check: for six elements, differences between mean shifts were 0.32 V off, where 0.25 was allowed and predicting no change gives 0.44. That supports a large change's direction, and not its size. The other quantities are unchecked. No measured shift was compared for Ca.", "limits": "There is no silicon channel, gate metal or fixed charge, and the layer was put at the interface by hand. The potentials have no explicit long-range electrostatics. PET-MAD's energies favour large dipoles more than r²SCAN's do, so it probably exaggerates differences between layers. The slab's free faces can set its gap. The melt's height is fixed by an assumed volume for each oxide, which the added thickness mostly repeats.", "note": "This is one small glass. Its step scatters from glass to glass by 0.6 to 1.2 V, depending on the layer, so only the mean of many is a prediction. A state's shares are as the DFT code divides it among the atoms, and another division would give other shares.", "zero_of_the_shifts": "The blank only adds HfO₂ to HfO₂, which should shift nothing, yet its vacuum step lies 0.26 ± 0.05 V from that of the stack with no layer, for an unknown cause. So the zero of these shifts is unsure by about that much, and those from the blank were mostly more negative than the measured ones.", "threshold_shift_of_all_cells_V": {"mean": -0.598, "standard_error": 0.076, "cells": 128, "mean_from_the_stack_with_no_layer": -0.333}, "r2SCAN": {"vacuum_step_hafnia_less_silica_eV": -0.356, "slab_gap_eV": 4.291, "highest_filled_state_shares": {"O": 0.95, "Si": 0.0, "Hf": 0.05, "Mg": 0.0, "Ca": 0.0}, "lowest_empty_state_shares": {"O": 0.54, "Si": 0.04, "Hf": 0.32, "Mg": 0.03, "Ca": 0.07}, "threshold_shift_V": -0.56, "largest_force_left_eV_per_angstrom": 0.12, "dopants": {"Ca": {"effective_coordination_number": 4.83, "oxygen_bond_angstrom": 2.369, "share_of_its_oxygens_on_Si": 0.33, "share_of_its_oxygens_on_Hf": 0.83}, "Mg": {"effective_coordination_number": 4.09, "oxygen_bond_angstrom": 1.996, "share_of_its_oxygens_on_Si": 0.56, "share_of_its_oxygens_on_Hf": 0.62}}, "Si_O_Si_bridges": 41, "oxygens_on_one_Si": 15, "O_O_bonds": 0}, "structure_from_the_learned_potentials": {"cell_angstrom": [10.5, 10.5, 29.0], "elements": "O O O O O O O O O O Si O O Si O Si O Si Si Si O O Si O Si Si O O O O O O O O O Si Si Si Si O O O O Si Si Si Si O O O O O O Si O Si Si Si O Si Si O O O Si O O O O O O O O O Hf O O Hf O O O O Hf Hf O Hf Hf O O O O O O O Hf Hf Hf O O O Hf O O O O Hf O O O O O Hf Hf O O O O Hf O O O Hf Hf O O Hf Hf O O O Hf O Hf O O Hf Hf O Hf O Hf O O O Mg Ca Ca O O O Ca Ca Mg O O Mg O Mg O O", "tags": "1111110101100110011011001100011111101000000011001010110101000101010000002122121222221111211211111221122111122212122222112121221122222111112122111111111111111111", "positions_angstrom": [[2.058, 5.1, 11.748], [4.891, 9.286, 12.9], [9.496, 9.749, 11.082], [1.202, 0.503, 10.401], [9.818, 4.898, 11.467], [0.742, 4.283, 17.777], [4.453, 9.65, 7.057], [8.986, 2.252, 13.272], [8.537, 1.467, 6.609], [8.632, 7.146, 10.811], [3.195, 6.131, 12.356], [7.376, 3.233, 5.296], [0.946, 4.693, 7.298], [5.275, 4.276, 13.943], [5.924, 0.149, 10.915], [6.876, 3.673, 9.219], [5.668, 2.308, 6.821], [3.198, 2.221, 13.063], [1.617, 2.08, 10.592], [7.638, 4.477, 6.337], [7.567, 4.679, 10.322], [6.97, 2.13, 9.706], [7.037, 1.801, 6.081], [3.736, 7.984, 9.116], [9.329, 1.577, 14.66], [10.364, 10.266, 9.824], [4.227, 7.091, 6.71], [0.634, 2.072, 6.889], [2.06, 8.692, 7.191], [9.608, 10.456, 14.61], [2.065, 3.32, 13.583], [4.124, 6.33, 11.021], [8.315, 10.244, 17.627], [0.575, 2.793, 11.589], [9.832, 8.022, 13.083], [10.15, 5.696, 7.321], [9.775, 4.826, 17.476], [1.544, 3.213, 7.627], [5.978, 0.838, 9.468], [6.539, 0.26, 5.704], [0.088, 8.867, 9.023], [5.784, 6.479, 8.686], [7.687, 3.846, 7.835], [4.573, 2.698, 7.947], [5.998, 9.273, 11.766], [4.89, 7.16, 9.889], [0.469, 8.68, 7.441], [9.09, 5.178, 6.196], [5.918, 8.111, 10.663], [5.279, 3.87, 8.861], [3.029, 0.779, 13.795], [10.352, 9.984, 6.665], [3.024, 2.092, 11.424], [8.939, 8.388, 11.799], [9.738, 0.863, 8.796], [0.864, 4.2, 12.362], [5.798, 6.813, 7.079], [8.952, 5.63, 10.317], [4.536, 1.378, 8.903], [9.944, 0.983, 7.195], [3.575, 8.362, 7.527], [2.338, 7.301, 13.073], [6.461, 5.6, 6.25], [0.162, 4.808, 13.719], [6.073, 9.755, 6.92], [4.688, 2.86, 13.368], [9.519, 5.755, 8.815], [6.605, 8.215, 6.768], [3.15, 3.108, 7.286], [6.627, 10.364, 8.336], [1.504, 2.949, 9.215], [10.481, 7.232, 6.924], [4.636, 1.392, 21.887], [8.083, 2.006, 15.693], [1.134, 8.113, 23.276], [1.131, 9.367, 21.693], [6.902, 5.759, 17.189], [6.382, 5.529, 22.176], [0.575, 7.975, 15.627], [1.136, 6.642, 21.889], [6.382, 4.154, 23.646], [8.13, 9.369, 21.694], [9.883, 5.53, 22.176], [4.635, 2.862, 23.278], [5.234, 4.17, 15.609], [6.765, 0.62, 16.682], [6.157, 7.68, 16.896], [8.51, 4.149, 18.265], [8.133, 6.644, 21.886], [2.539, 2.876, 16.359], [4.343, 3.72, 18.659], [1.136, 4.116, 21.696], [6.518, 5.373, 20.021], [4.706, 7.911, 15.506], [4.398, 2.894, 16.889], [1.06, 9.446, 19.457], [9.746, 8.503, 17.017], [2.885, 1.714, 23.704], [2.883, 4.155, 23.655], [5.662, 9.566, 17.429], [8.156, 9.709, 19.558], [9.879, 1.715, 23.704], [2.885, 6.965, 23.704], [6.46, 2.582, 17.479], [7.004, 7.965, 19.025], [2.681, 7.55, 16.475], [2.677, 9.396, 15.56], [6.383, 9.405, 23.652], [8.134, 1.397, 21.878], [4.634, 6.644, 21.885], [2.707, 10.459, 19.904], [9.881, 0.279, 22.177], [4.58, 5.504, 19.326], [6.382, 6.963, 23.703], [9.883, 6.965, 23.702], [4.639, 9.368, 21.691], [4.63, 4.117, 21.695], [2.883, 0.279, 22.176], [2.807, 5.592, 20.092], [9.879, 0.148, 20.099], [1.132, 1.392, 21.893], [7.378, 4.012, 16.262], [4.635, 8.113, 23.276], [9.861, 5.534, 20.1], [2.884, 9.406, 23.645], [8.133, 2.863, 23.272], [4.51, 9.89, 14.771], [6.54, 0.392, 19.997], [8.133, 4.121, 21.69], [6.388, 1.712, 23.701], [8.132, 8.114, 23.277], [9.882, 4.157, 23.648], [6.386, 0.277, 22.176], [9.424, 4.453, 15.92], [1.992, 5.81, 15.649], [1.119, 3.966, 15.485], [8.25, 6.337, 19.224], [0.211, 2.125, 15.353], [1.133, 2.865, 23.281], [4.403, 6.884, 17.903], [2.884, 5.527, 22.181], [9.878, 9.406, 23.649], [1.971, 8.029, 18.264], [9.585, 8.215, 19.17], [0.662, 6.706, 14.103], [7.197, 2.925, 19.804], [1.72, 0.784, 16.368], [4.309, 5.443, 13.384], [9.549, 6.424, 17.567], [6.542, 10.264, 14.9], [1.16, 9.49, 13.703], [4.664, 9.487, 19.423], [8.498, 3.983, 12.791], [0.451, 10.061, 17.647], [4.632, 1.047, 16.199], [8.127, 9.206, 14.35], [7.988, 8.127, 15.993], [1.119, 4.734, 19.727], [7.499, 8.954, 12.444], [6.913, 4.427, 13.916]]}, "structure_after_r2SCAN": {"cell_angstrom": [10.5, 10.5, 29.0], "elements": "O O O O O O O O O O Si O O Si O Si O Si Si Si O O Si O Si Si O O O O O O O O O Si Si Si Si O O O O Si Si Si Si O O O O O O Si O Si Si Si O Si Si O O O Si O O O O O O O O O Hf O O Hf O O O O Hf Hf O Hf Hf O O O O O O O Hf Hf Hf O O O Hf O O O O Hf O O O O O Hf Hf O O O O Hf O O O Hf Hf O O Hf Hf O O O Hf O Hf O O Hf Hf O Hf O Hf O O O Mg Ca Ca O O O Ca Ca Mg O O Mg O Mg O O", "tags": "1111110101100110011011001100011111101000000011001010110101000101010000002122121222221111211211111221122111122212122222112121221122222111112122111111111111111111", "positions_angstrom": [[1.959, 5.082, 11.694], [4.788, 9.283, 12.891], [9.392, 9.768, 11.038], [1.167, 0.485, 10.412], [9.764, 4.9, 11.419], [0.471, 4.343, 17.659], [4.453, 9.65, 7.057], [8.888, 2.284, 13.322], [8.537, 1.467, 6.609], [8.55, 7.163, 10.771], [3.091, 6.129, 12.285], [7.376, 3.233, 5.296], [0.946, 4.693, 7.298], [5.15, 4.301, 13.894], [5.878, 0.133, 10.9], [6.876, 3.673, 9.219], [5.668, 2.308, 6.821], [3.072, 2.244, 13.047], [1.555, 2.07, 10.582], [7.638, 4.477, 6.337], [7.508, 4.728, 10.281], [6.972, 2.126, 9.698], [7.037, 1.801, 6.081], [3.736, 7.984, 9.116], [9.138, 1.588, 14.721], [10.332, 10.258, 9.827], [4.227, 7.091, 6.71], [0.634, 2.072, 6.889], [2.06, 8.692, 7.191], [9.312, 10.448, 14.669], [1.907, 3.321, 13.542], [4.036, 6.265, 10.949], [7.971, 10.264, 17.488], [0.466, 2.768, 11.536], [9.79, 8.021, 12.989], [10.15, 5.696, 7.321], [9.518, 4.901, 17.331], [1.544, 3.213, 7.627], [5.978, 0.838, 9.468], [6.539, 0.26, 5.704], [0.088, 8.867, 9.023], [5.784, 6.479, 8.686], [7.687, 3.846, 7.835], [4.573, 2.698, 7.947], [5.889, 9.265, 11.759], [4.855, 7.121, 9.882], [0.469, 8.68, 7.441], [9.09, 5.178, 6.196], [5.846, 8.071, 10.694], [5.279, 3.87, 8.861], [2.888, 0.795, 13.748], [10.352, 9.984, 6.665], [2.953, 2.128, 11.41], [8.848, 8.403, 11.763], [9.738, 0.863, 8.796], [0.748, 4.193, 12.282], [5.798, 6.813, 7.079], [8.893, 5.647, 10.294], [4.536, 1.378, 8.903], [9.944, 0.983, 7.195], [3.575, 8.362, 7.527], [2.239, 7.293, 12.998], [6.461, 5.6, 6.25], [-0.004, 4.794, 13.633], [6.073, 9.755, 6.92], [4.559, 2.869, 13.378], [9.519, 5.755, 8.815], [6.605, 8.215, 6.768], [3.15, 3.108, 7.286], [6.627, 10.364, 8.336], [1.504, 2.949, 9.215], [10.481, 7.232, 6.924], [4.249, 1.497, 21.732], [7.866, 2.052, 15.703], [0.747, 8.218, 23.121], [0.744, 9.472, 21.538], [6.675, 5.82, 17.132], [5.996, 5.633, 22.021], [0.354, 8.017, 15.527], [0.749, 6.746, 21.733], [5.995, 4.258, 23.491], [7.743, 9.474, 21.538], [9.497, 5.635, 22.021], [4.249, 2.966, 23.123], [5.044, 4.254, 15.554], [6.444, 0.713, 16.636], [5.845, 7.695, 16.776], [8.268, 4.19, 18.112], [7.746, 6.749, 21.731], [2.326, 2.975, 16.318], [4.06, 3.74, 18.638], [0.75, 4.22, 21.541], [6.167, 5.454, 19.881], [4.413, 7.914, 15.379], [4.169, 3.009, 16.837], [0.69, 9.475, 19.342], [9.446, 8.57, 16.846], [2.499, 1.819, 23.549], [2.496, 4.26, 23.499], [5.286, 9.592, 17.222], [7.792, 9.755, 19.418], [9.492, 1.82, 23.548], [2.499, 7.07, 23.549], [6.195, 2.666, 17.422], [6.622, 8.028, 18.873], [2.409, 7.586, 16.398], [2.428, 9.483, 15.58], [5.996, 9.51, 23.496], [7.747, 1.502, 21.722], [4.247, 6.748, 21.73], [2.318, 10.556, 19.717], [9.494, 0.384, 22.022], [4.213, 5.545, 19.252], [5.996, 7.067, 23.548], [9.497, 7.07, 23.547], [4.253, 9.473, 21.536], [4.244, 4.221, 21.54], [2.496, 0.384, 22.021], [2.42, 5.68, 19.947], [9.5, 0.216, 19.946], [0.746, 1.496, 21.738], [7.154, 4.045, 16.191], [4.248, 8.218, 23.121], [9.49, 5.617, 19.945], [2.497, 9.511, 23.49], [7.747, 2.968, 23.117], [4.262, 9.928, 14.748], [6.169, 0.462, 19.808], [7.747, 4.226, 21.535], [6.001, 1.817, 23.546], [7.746, 8.218, 23.122], [9.495, 4.261, 23.492], [5.999, 0.381, 22.02], [9.193, 4.493, 15.773], [1.74, 5.837, 15.558], [0.898, 3.98, 15.423], [7.89, 6.401, 19.032], [0.039, 2.081, 15.418], [0.747, 2.97, 23.125], [4.078, 6.864, 17.759], [2.498, 5.632, 22.026], [9.492, 9.511, 23.493], [1.689, 8.096, 18.182], [9.217, 8.274, 18.995], [0.55, 6.73, 13.989], [6.884, 3.015, 19.689], [1.609, 0.856, 16.559], [4.212, 5.46, 13.313], [9.285, 6.489, 17.397], [6.254, 10.457, 14.819], [0.872, 9.607, 13.791], [4.289, 9.561, 19.259], [8.546, 4.095, 12.995], [0.12, 10.1, 17.529], [4.322, 1.141, 16.212], [7.762, 9.344, 14.316], [7.657, 8.158, 15.857], [0.746, 4.81, 19.601], [7.406, 8.96, 12.418], [6.788, 4.448, 13.91]]}, "run_times": ["melt and quench of 2 cells with the learned potential PET-MAD, 64 runs (160 atoms): 2,110 to 10,808 s each on 4 vCPUs (AMD EPYC, Intel Xeon).", "r²SCAN relaxation, 128 runs (160 atoms): 82 to 822 s each on 16 vCPUs (AMD EPYC, Intel Xeon).", "HSE06 single point, 4 runs (160 atoms): 378 to 899 s each on 16 vCPUs (AMD EPYC, Intel Xeon)."]}